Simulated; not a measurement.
{"formula": "In(TeO3)Br", "space_group": "P2_1/c", "property": "electric field gradients and quadrupole couplings", "method": {"name": "r²SCAN+rVV10", "program": "dft", "known_error": "In our tests on 74 crystals, 83 quadrupole couplings of various elements lay typically 10% from the measured ones, and within 25% four times in five, though small ones can be far off."}, "notes": ["The gradients are for atoms at rest. Vzz is the tensor's principal value of largest size. A coupling is the size of eQVzz/h, for the isotope's tabulated quadrupole moment Q (Stone, IAEA, INDC(NDS)-0833, 2021). A site's number counts its element's sites in the structure's order.", "Spin–orbit coupling is left out, which can move the gradients at and beside In and Te. In our tests it moved some heavy elements' by next to nothing, and Bi's in Bi₂Se₃ by over half.", "The remaining notes are on the crystal's structure and ground state.", "The gap in r²SCAN+rVV10 is typically 20 to 30% too narrow, by our tests."], "caution": "Some of these results are doubtful; see the notes after them.", "structure": {"cell": {"a": 8.557, "b": 6.874, "c": 7.219, "beta": 103.05}, "sites": [["In", "4e", 0.1714, 0.2496, 0.2963], ["Te", "4e", 0.196, 0.7281, 0.5526], ["Br", "4e", 0.414, 0.2081, 0.6127], ["O", "4e", 0.0298, 0.2141, 0.5083], ["O", "4e", 0.1733, 0.5552, 0.7498], ["O", "4e", 0.176, 0.5544, 0.3444]], "relaxed_in": "r²SCAN+rVV10", "starting_structure": "a calculated one from the Materials Project"}, "values": {"sites": {"In": {"Vzz_1e21_V_per_m2": -8.5, "asymmetry": 0.99, "isotope": "115In", "quadrupole_coupling_size_MHz": 159, "highest_NQR_line_MHz": 24.2}, "Te": {"Vzz_1e21_V_per_m2": -47.9, "asymmetry": 0.03}, "Br": {"Vzz_1e21_V_per_m2": -21.0, "asymmetry": 0.36, "Vzz_axis": "along b", "isotope": "79Br", "quadrupole_coupling_size_MHz": 157, "highest_NQR_line_MHz": 80.0}, "O1": {"Vzz_1e21_V_per_m2": -10.9, "asymmetry": 0.85, "isotope": "17O", "quadrupole_coupling_size_MHz": 6.77, "highest_NQR_line_MHz": 1.84}, "O2": {"Vzz_1e21_V_per_m2": 11.1, "asymmetry": 0.56, "isotope": "17O", "quadrupole_coupling_size_MHz": 6.88, "highest_NQR_line_MHz": 1.96}, "O3": {"Vzz_1e21_V_per_m2": 11.1, "asymmetry": 0.54, "isotope": "17O", "quadrupole_coupling_size_MHz": 6.85, "highest_NQR_line_MHz": 1.95}}}, "ground_state": {"method": "r²SCAN+rVV10", "program": "dft", "energy_above_hull_meV_per_atom": 0, "magnetic_order": "none"}, "notes_on_the_results": {"notes": ["By Löwdin's projections, Br's p orbital along the axis of Vzz holds 1.93 electrons, and the two across it 1.73 each on average. These counts move charge from anions to cations, so they compare only between sites with like neighbours, and to about 0.03 electron. In our tests an imbalance of under 0.2 electron followed the gradient poorly.", "Where the asymmetry is near 1, Vzz's sign and axis say little."]}, "run_times": {"this_property": ["r²SCAN+rVV10 single point with electric field gradients (24 atoms, 90 k-points): 15 s on 16 vCPUs (AMD EPYC).", "r²SCAN+rVV10 single point (24 atoms, 90 k-points): 21 s on 16 vCPUs (AMD EPYC).", "Together these used 9.6 vCPU-minutes."]}}